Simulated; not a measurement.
{"formula": "W4PCl11", "space_group": "P1", "property": "effective masses", "method": {"name": "r²SCAN+U+rVV10 without spin–orbit coupling or phonons, as the bare bands' conductivity masses, averaged over each edge's carriers at 300 K", "program": "The DFT code and BoltzTraP2 26.3.1"}, "notes": ["A carrier's mass is the harmonic mean over directions.", "The distance to the next band is the least at one k-point, among the states within 0.1 eV of the edge.", "Spin–orbit coupling on its heavy atoms can change the masses markedly.", "The moments are held in their order, which a real crystal may have lost at 300 K. Another order, even of nearly the same energy, can halve or double a heavy mass.", "Values are capped at 50 mₑ. A heavier mass is only rough, and the interpolation's noise can make it far too light.", "These masses can depend strongly on the U, and with the same U two codes differed by a quarter in one of our tests. Real carriers in such a crystal may hop as small polarons, which are left out.", "The remaining notes are on the crystal's structure and ground state.", "The magnetic orders were compared without spin–orbit coupling, which is strong on W, and can change which is lowest.", "r²SCAN+U+rVV10 can choose the wrong magnetic order, or give one to a crystal that really has none.", "With a U, an order of the d orbitals can distort a crystal far more than it really does."], "caution": "Some of these results are doubtful; see the notes after them.", "structure": {"cell": {"a": 8.303, "b": 8.381, "c": 11.746, "alpha": 85.38, "beta": 85.39, "gamma": 78.63}, "sites": [["W", "1a", 0, 0, 0], ["W", "1a", 0.0026, 0.9951, 0.7504], ["W", "1a", 0.2446, 0.9053, 0.2444], ["W", "1a", 0.2574, 0.8904, 0.4873], ["W", "1a", 0.5747, 0.5735, 0.4886], ["W", "1a", 0.5844, 0.5601, 0.2455], ["W", "1a", 0.6728, 0.3253, 0.7499], ["W", "1a", 0.6778, 0.321, 0.0007], ["P", "1a", 0.3234, 0.653, 0.3714], ["P", "1a", 0.9246, 0.2457, 0.8618], ["Cl", "1a", 0.011, 0.9929, 0.3808], ["Cl", "1a", 0.0834, 0.7594, 0.1354], ["Cl", "1a", 0.0838, 0.4039, 0.8457], ["Cl", "1a", 0.089, 0.7542, 0.6321], ["Cl", "1a", 0.1668, 0.1433, 0.1053], ["Cl", "1a", 0.1692, 0.1322, 0.6062], ["Cl", "1a", 0.1725, 0.4861, 0.3891], ["Cl", "1a", 0.2394, 0.8994, 0.8683], ["Cl", "1a", 0.3993, 0.0607, 0.3495], ["Cl", "1a", 0.4288, 0.4127, 0.6321], ["Cl", "1a", 0.4349, 0.4031, 0.1369], ["Cl", "1a", 0.4904, 0.8056, 0.1174], ["Cl", "1a", 0.4983, 0.8144, 0.602], ["Cl", "1a", 0.5157, 0.1742, 0.8933], ["Cl", "1a", 0.5777, 0.5589, 0.8691], ["Cl", "1a", 0.6778, 0.3284, 0.3809], ["Cl", "1a", 0.7426, 0.7159, 0.3486], ["Cl", "1a", 0.7587, 0.0831, 0.6368], ["Cl", "1a", 0.7606, 0.0829, 0.1347], ["Cl", "1a", 0.8162, 0.4891, 0.6074], ["Cl", "1a", 0.824, 0.4846, 0.1064], ["Cl", "1a", 0.8504, 0.8391, 0.8939]], "relaxed_in": "r²SCAN+U+rVV10 (U = 3 eV on W)", "starting_structure": "a calculated one from the Materials Project"}, "values": {"electron_mass_mₑ": 2.3, "electron_masses_by_direction_mₑ": {"at 9° from c": 1.0, "at 9° from [1−10]": 3.0, "at 6° from [110]": "over 50"}, "electron_mass_within_layers_mₑ": 1.6, "electron_density_of_states_mass_mₑ": 3.4, "effective_density_of_conduction_states_at_300_K_per_cm3": 1.6e+20, "distance_to_the_next_conduction_band_of_its_spin_eV": 0.03, "hole_mass_mₑ": 8.4, "hole_masses_by_direction_mₑ": {"at 2° from [1−10]": 3.7, "at 6° from c": 13, "at 11° from [110]": "over 50"}, "hole_mass_within_layers_mₑ": 5.8, "hole_density_of_states_mass_mₑ": 5.6, "effective_density_of_valence_states_at_300_K_per_cm3": 3.3e+20, "distance_to_the_next_valence_band_of_its_spin_eV": 0.01}, "ground_state": {"method": "r²SCAN+U+rVV10", "program": "dft", "energy_above_hull_meV_per_atom": 94, "magnetic_order": "antiferromagnetic"}, "notes_on_the_results": {"notes": ["Electrons: 1.04 mₑ at 9° from c, 3.04 at 9° from [1−10] and 210 at 6° from [110], with a harmonic mean of 2.31. Within the layers the mass runs from 1.04 mₑ at 9° from c to 3.04 at 9° from [1−10], with a harmonic mean of 1.55. Their density-of-states mass, with all bands and valleys, is 3.40 mₑ. At the edge's own wavevector, the next band of its spin lies 0.12 eV higher. Among the states within 0.1 eV of the edge, that vertical distance falls to about 0.03 eV.", "Holes: 3.74 mₑ at 2° from [1−10], 12.7 at 6° from c and 100 at 11° from [110], with a harmonic mean of 8.43. Within the layers the mass runs from 3.74 mₑ along [1−10] to 12.8 along c, with a harmonic mean of 5.79. Their density-of-states mass, with all bands and valleys, is 5.57 mₑ. At the edge's own wavevector, the next band of its spin lies 0.12 eV lower. Among the states within 0.1 eV of the edge, that vertical distance falls to about 0.01 eV.", "HSE06 puts a band edge in another valley, so the masses may differ from these.", "The magnetic cell is twice as large as the crystal's primitive cell. That folds the bands, so the next band can be the same one, brought from another wavevector.", "The remaining notes are on the crystal's structure and ground state.", "The crystal's structure is within 0.1 Å of space group Cm.", "The crystal's relaxation began in space group C2/m with 32 atoms in the primitive cell, and didn't keep that symmetry.", "Another structure of this formula, one from the Materials Project in space group Cmcm, lies 16 meV per atom below the crystal.", "Another structure of this formula, one from the Materials Project in space group C2/m, lies 14 meV per atom below the crystal.", "The lowest calculated mixture of competing phases rests on the fitted energy of W, with which that metal's compounds are usually off by 0.1 eV for each of its atoms, and seldom by over 0.3. Alloys and other metal-rich compounds of W are left out in r²SCAN+U+rVV10, and one of them might lower the mixture.", "A U works against bonds between atoms of Mo or W, and favours moments in their place. In this crystal, atoms of Mo or W have moments, and their polyhedra share edges or faces. Not all such neighbours really bond. But if these do, their moments, their couplings and the gap may be false, and a form with shorter bonds may be more stable.", "The gap in r²SCAN+U+rVV10 may be too narrow, but a U on Mo or W can also open a gap in a crystal that is really a metal."], "on_the_method": {"known_error": "We have no test on magnets or on bands as narrow as its holes', whose masses depend strongly on the functional and the U, and whose real carriers often hop as small polarons."}}, "run_times": {"this_property": ["r²SCAN+U+rVV10 single point with band energies, 8 runs (64 atoms, 32 k-points, spin-polarised): from 4.1 min (bands at 20 k-points) to 18 min (bands at 160 k-points) on 16 vCPUs (AMD EPYC), summing to 1.7 h.", "BoltzTraP2, band interpolation and Boltzmann transport (64 atoms, 16 bands, 417 irreducible k-points): 3 s on 4 vCPUs (Intel Xeon).", "Together these used 27 vCPU-hours."]}}